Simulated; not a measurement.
{"formula": "Cu2NiGeS4", "space_group": "C2", "property": "band gap", "method": {"name": "HSE06, without phonons or spin–orbit coupling", "program": "dft", "known_error": "In our tests on 44 magnetic insulators of 3d metals, HSE06 missed the measured gap, mostly an edge of absorption, by 0.7 eV on average, and was usually too wide."}, "notes": ["Whether the gap is direct is judged in the zone of the magnetic cell, which is twice as large as the crystal's primitive cell and folds its bands.", "HSE06 can open a false gap in a magnetic chalcogenide, pnictide or intermetallic compound of V, Cr, Fe, Co or Ni that is really a metal, or make a real gap far too wide: in one of our tests three times the measured one.", "The remaining notes are on the crystal's structure and ground state.", "r²SCAN can choose the wrong magnetic order, or give one to a crystal that really has none."], "caution": "The crystal's structure or ground state is in some doubt; see the notes after the results.", "structure": {"cell": {"a": 11.593, "b": 5.265, "c": 10.536, "beta": 116.92}, "sites": [["Cu", "4c", 0.2487, 0, 0.1266], ["Cu", "4c", 0.2489, 0.501, 0.3763], ["Ni", "4c", 0.016, 0.001, 0.7584], ["Ge", "2a", 0, 0.5166, 0], ["Ge", "2b", 0, 0.4857, 0.5], ["S", "4c", 0.1217, 0.2399, 0.432], ["S", "4c", 0.1223, 0.7582, 0.1914], ["S", "4c", 0.125, 0.7411, 0.6817], ["S", "4c", 0.1264, 0.2641, 0.9435]], "relaxed_in": "r²SCAN", "starting_structure": "a calculated one from the Alexandria database"}, "values": {"band_gap_eV": 1.19, "gap_type": "indirect", "least_direct_gap_eV": 1.44}, "measured": ["Measured on Cu2NiGeS4 (I-4): band gap 1.8 eV (film)."], "ground_state": {"method": "r²SCAN", "program": "dft", "energy_above_hull_meV_per_atom": 10, "band_gap_eV": 0.21, "magnetic_order": "antiferromagnetic"}, "notes_on_the_results": {"notes": ["The remaining notes are on the crystal's structure and ground state.", "The crystal's relaxation began in space group I-42m with 8 atoms in the primitive cell, and didn't keep that symmetry.", "Calculated moments can open a gap as narrow as this crystal's in one that is really a metal, as r²SCAN's do in TaSe₂, though a real gap may also be wider."]}, "run_times": {"this_property": ["HSE06 single point with band energies (32 atoms, 15 k-points, bands at 12 k-points, spin-polarised): 2.4 min on 32 vCPUs (AMD EPYC)."]}}